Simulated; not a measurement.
{"formula": "Li2FeF5", "space_group": "C2/c", "property": "lattice thermal conductivity", "of": {"temperature_K": 600}, "method": {"name": "the phonons' Boltzmann equation with three-phonon, four-phonon and isotope scattering but none by spins, and wave-like tunnelling between branches, on forces from r²SCAN+U", "program": "The DFT code, phono3py 4.13 and FourPhonon 1.3, with our own scripts for the force constants", "known_error": "In our tests near 300 K, some in PBEsol, crystals that were too anharmonic for this method or had imaginary modes came out at 0.3 to 4 times the measured value."}, "notes": ["The crystal is taken as perfectly ordered, and any mixing of its elements on one kind of site, as in a solid solution, would usually lower the conductivity, and greatly if their masses differ widely.", "The forces are those of the antiferromagnetic state that was calculated, at 0 K. Heat that the spins carry is left out, and so is their scattering of phonons. That scattering would lower the lattice's part, above all where the spins are disordered. In our test at 300 K, MnF₂, MnO and MnTe, and NiO and Fe₂O₃ with a U, came out at 0.7 to 1.4 times their measured conductivities, but Cr₂O₃ at 3.4 times.", "An element's sites are numbered in the order in which the structure lists them.", "Wavevectors q are in the reciprocal axes of the conventional cell.", "The remaining notes are on the crystal's structure and ground state.", "In our tests on five chlorides and bromides, the gap in r²SCAN with a U was up to 1.5 eV too narrow. We have tested no fluoride, whose gap may be several eV too narrow.", "r²SCAN+U can choose the wrong magnetic order, or give one to a crystal that really has none."], "caution": "Some of these results are doubtful; see the notes after them.", "values": {"conductivity_W_per_m_K": null}, "structure": {"cell": {"a": 9.975, "b": 5.054, "c": 7.14, "beta": 111.65}, "sites": [["Li", "8f", 0.1362, 0.4818, 0.2304], ["Fe", "4a", 0, 0, 0], ["F", "4e", 0, 0.819, 0.25], ["F", "8f", 0.0821, 0.3247, 0.4508], ["F", "8f", 0.185, 0.1471, 0.1481]], "relaxed_in": "r²SCAN+U (U = 2.5 eV on Fe)", "starting_structure": "a calculated one from the Materials Project"}, "ground_state": {"method": "r²SCAN+U", "program": "dft", "energy_above_hull_meV_per_atom": 8, "magnetic_order": "antiferromagnetic"}, "notes_on_the_results": {"notes": ["The conductivity isn't settled, since in displacements as large as thermal motion's at 600 K the cubic forces are 30.6% of the harmonic ones, and we trust force constants of the lattice at rest only up to 30%. The fitted force constants give no imaginary phonon.", "Its phonons' widths are on average 19.0% of their frequencies, counting none as over 100%, where we trust this perturbation theory only up to 8%. Without four-phonon scattering, whose calculated rates are unsure once they are so high, the mean width would be 9.0%. The solution itself came to 1.47 W/(m K), as a mean over directions. That and the figures below may be far off, and count as no values. In our tests, crystals that were too anharmonic mostly came out at 0.4 to 0.9 times their measured conductivities, but CuI at 4 times. The force constants were fitted to the forces in 46 randomly displaced supercells, with Born charges found by perturbation theory with PBEsol+U, on the crystal as relaxed in that, with a U of 3.5 eV on Fe.", "By direction, the solution came to 1.31 W/(m K) along a, 1.48 along b and 1.57 along c, and its principal values are 1.31, 1.48 and 1.62. The lowest lies 4° from a.", "The heat capacity is 3.76 MJ/(m³ K). In displacements as large as classical thermal motion's, the cubic forces are 31% of the harmonic ones. The strongest bonds set that figure, which says little of a loosely held atom. Over all the modes, most of which carry little heat, the phonons' widths are on average 19.0% of their frequencies, and would be 9.0% without four-phonon scattering. Four-phonon collisions make 34% of the scattering of those that carry the heat.", "Half of the heat is carried by phonons below 68 cm⁻¹, and nine tenths below 404, in a spectrum that reaches 650. Half is carried by free paths of over 2.2 nm, in modes that hold 0.92% of the heat capacity. Half is carried by phonons that are faster than 2.6 km/s, and half by those that live longer than 0.70 ps. These medians follow whichever modes still carry the heat, so more scattering can raise them.", "By frequency, in steps of 100 cm⁻¹ from zero, the shares of the heat are 67, 16, 4, 3, 3 and 6%, with 1% above 600. By branch, counted from the lowest at each wavevector, the first 6 carry 21, 26, 20, 3, 4 and 2%, and the other 42 together 23%.", "These are the 8 modes with the largest shares of the heat on this mesh of 450 wavevectors, each with its number of equivalent wavevectors, its frequency, speed and lifetime, and their joint share: branch 1 at q = (1/5, 0, 0), ×2, 19 cm⁻¹, 2.6 km/s, 18 ps, 3.6%; branch 2 at q = (1/5, 0, 0), ×2, 21 cm⁻¹, 2.9 km/s, 11 ps, 2.8%; branch 3 at q = (0, 1/9, 0), ×2, 41 cm⁻¹, 5.4 km/s, 3.0 ps, 2.8%; branch 3 at q = (1/5, 1/9, 0), ×4, 54 cm⁻¹, 4.9 km/s, 1.9 ps, 2.5%; branch 3 at q = (1/5, 0, 0), ×2, 36 cm⁻¹, 4.9 km/s, 2.9 ps, 2.0%; branch 1 at q = (1/5, 1/9, −1/5), ×4, 33 cm⁻¹, 2.6 km/s, 4.0 ps, 1.7%; branch 2 at q = (0, 1/9, 1/5), ×4, 44 cm⁻¹, 3.4 km/s, 2.4 ps, 1.7%; branch 1 at q = (1/5, 0, −1/5), ×2, 25 cm⁻¹, 2.6 km/s, 6.4 ps, 1.7%. The modes nearest Γ also stand for the longer waves that the mesh misses, so their shares, and those of the lowest frequencies, depend on the mesh. The four-phonon rates are sampled at random, so the lifetime and share of a mode that is scattered mostly that way can be far off.", "It would be 23% higher without four-phonon scattering, the same with one isotope of each element, and the same by relaxation times, which treat every collision as resisting the flow. Tunnelling between modes gives 60% of it, or 0.88 W/(m K), which is left out of the shares of the heat above. Our own correction for the longest sound waves, which phono3py's mesh samples poorly, gives 5% of the conductivity. In grains of 100 nm, whose walls scatter every phonon, it is 1.43 W/(m K), or 97% as much. That includes 0.88 W/(m K) of tunnelling, which was calculated again with the walls' scattering added to the modes' widths. Of the heat in those grains, tunnelling aside, half is carried below 72 cm⁻¹ and nine tenths below 420, and the lowest three branches carry 65%. With tunnelling, the conductivity within such a grain is 1.26 W/(m K) along a, 1.45 along b and 1.54 along c. Tunnelling isn't calculated again for the mean values without four-phonon scattering and with one isotope of each element, but is held at 0.88 W/(m K).", "By the fitted force constants, the lowest optical mode at Γ is 106 cm⁻¹, with 99% of its kinetic energy on F (39% on F3 and 31% on F1); and the lowest mode of the waves that double the cell, at the zone-boundary point q = (1, 0, 0), is 62 cm⁻¹, moving the atoms mostly along c, with 49% of its kinetic energy on Fe and 44% on F (21% on F2 and 13% on F1). A mode can be low because its atoms are heavy, so these shares needn't show which atom is held most loosely.", "At 600 K its phonons are strongly damped. Heat then also shifts their frequencies, which is left out, and can change the value by a third or more.", "A separate calculation of its harmonic spectrum, by frozen waves, found no imaginary mode at its own wavevectors."]}, "run_times": {"this_property": ["Drawing of randomly displaced supercells: 3 s on 4 vCPUs (AMD EPYC).", "r²SCAN+U single point, 50 runs (spin-polarised): from 16 s (96 atoms, 4 k-points) to 1.8 min (160 atoms, 6 k-points) on 16 vCPUs, summing to 36 min.", "PBEsol+U single point (32 atoms, 36 k-points, spin-polarised): 22 s on 4 vCPUs (Intel Xeon).", "PBEsol+U single point (32 atoms, 120 k-points, spin-polarised): 25 s on 16 vCPUs (Intel Xeon).", "PBEsol+U relaxation (32 atoms, 36 k-points, spin-polarised, 6 steps): 11 s on 16 vCPUs (Intel Xeon).", "PBEsol+U single point with band energies, 2 runs (32 atoms, 120 k-points, spin-polarised): 21 s (bands at 20 k-points) and 33 s (bands at 72 k-points) on 16 vCPUs (Intel Xeon).", "PBEsol+U DFPT permittivity and Born charges with their ground state (32 atoms, 50 k-points, further k-points of its own for the field's response, spin-polarised): 43 s on 16 vCPUs (Intel Xeon).", "phono3py and FourPhonon, phonon Boltzmann transport with three-phonon scattering and randomly sampled four-phonon processes, after a fit of force constants to given forces (16 atoms, 450 three-phonon q-points): 5.4 min on 16 vCPUs (AMD EPYC).", "Together these used 12 vCPU-hours."]}}